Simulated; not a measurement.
{"formula": "HfAl3", "space_group": "I4/mmm", "property": "relaxed structure and ground state", "method": {"name": "BLYP", "program": "dft", "in_general": "The crystal is relaxed with density functional theory in a plane-wave PAW code, using BLYP, a GGA functional, with spin. DFT starts from a learned potential's guess (PET-MAD or PET-OMat) where that lies near the starting structure, and from the starting structure too where the guess goes far. A few collinear magnetic orders are tried wherever a moment survives, and the relaxation keeps the starting symmetry unless such an order lowers it. All this is at 0 K, for perfectly ordered crystals, without zero-point energy, spin–orbit coupling, a Hubbard U or long-range dispersion forces."}, "structure": {"cell": {"a": 4.037, "c": 17.433}, "sites": [["Hf", "4e", 0, 0, 0.1194], ["Al", "4c", 0, 0.5, 0], ["Al", "4d", 0, 0.5, 0.25], ["Al", "4e", 0, 0, 0.376]], "relaxed_in": "BLYP", "starting_structure": "a calculated one from the Materials Project", "before_relaxation": {"space_group": "I4/mmm", "cell": {"a": 3.97, "c": 17.086}, "sites": [["Hf", "4e", 0, 0, 0.1194], ["Al", "4c", 0, 0.5, 0], ["Al", "4d", 0, 0.5, 0.25], ["Al", "4e", 0, 0, 0.3751]]}}, "values": {"volume_Å3_per_atom": 17.76, "density_g_per_cm3": 6.07, "formation_energy_eV_per_atom": -0.386, "band_gap_eV": 0.0, "magnetic_order": "none"}, "notes_on_the_results": {"notes": ["Relaxed HfAl₃: space group I4/mmm, 8 atoms in the primitive cell, 17.76 Å³ per atom, 6.07 g/cm³", "Neighbours: Hf has 12 Al (4 at 2.86, 4 at 2.90 and 4 at 3.04 Å) [cuboctahedron]. Al1 has 8 Al (4 at 2.85 and 4 at 2.96 Å) and 4 Hf at 2.90 Å [cuboctahedron]. Al2 has 8 Al (4 at 2.85 and 4 at 2.98 Å) and 4 Hf at 3.04 Å [cuboctahedron]. Al3 has 4 Hf at 2.86 Å and 8 Al (4 at 2.96 and 4 at 2.98 Å) [cuboctahedron].", "Formation energy: −0.386 eV per atom, from hcp Hf (space group P6_3/mmc) and fcc Al (space group Fm-3m).", "Magnetism: no moments survive from a start with parallel spins.", "Band gap (BLYP): none, so it is a metal. The density of states at the Fermi level, averaged over about 0.1 eV, is 0.30 per eV per atom."]}, "run_times": {"this_calculation": ["The learned potential PET-MAD, first guess at the structure, which DFT may not use (8 atoms): 7 s on 4 vCPUs (AMD EPYC).", "BLYP single point, 4 runs (8 atoms): from 3 s (243 k-points, light settings) to 5 s (576 k-points) on 4 vCPUs (AMD EPYC), summing to 16 s.", "BLYP relaxation (8 atoms, 400 k-points, 6 steps): 7 s on 4 vCPUs (AMD EPYC).", "BLYP single point with band energies (8 atoms, 400 k-points, bands at 157 k-points): 8 s on 4 vCPUs (AMD EPYC).", "Together these used 2.5 vCPU-minutes."]}}